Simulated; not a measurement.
{"formula": "K2CrH2F8", "space_group": "P2_1/c", "property": "phonon spectrum", "method": {"name": "harmonic phonons by finite displacements in r²SCAN+U", "program": "The DFT code for the forces and phonopy 4.13 for the interpolation, with our own scripts for the force constants and sums", "known_error": "In our tests of r²SCAN on magnetic insulators, mostly with a U, the highest optical frequency at Γ, without any longitudinal shift, was typically 1% from the measured one and at worst 35% (17 crystals), and the entropy, which lacks the spins' part, up to 22% too low (4)."}, "notes": ["The force constants are from frozen waves at 8 distinct wavevectors, on a superlattice that is at least 10 Å across.", "The LO–TO splitting is from Born charges and ε∞ found by perturbation theory with PBEsol+U, on the crystal as relaxed in PBEsol+U, with a U of 2.8 eV on Cr, so the longitudinal modes and the highest frequency are less sure than the rest.", "The optical frequencies at Γ are without the shift of the longitudinal modes.", "The sums over the modes are given whether or not the crystal survives to each temperature, and leave out anharmonicity, thermal expansion and the spins' part.", "An instability between the calculated wavevectors could be missed, as could a weak one to a uniform strain.", "The Debye temperature is that of a Debye spectrum with the same mean frequency, and can lie far from the usual one, which rests on the sound waves.", "The dispersion's lines are in the reciprocal axes of the conventional cell, and run from Γ up to the wave that doubles the primitive cell. A point with * is interpolated, which is least sure for the lowest branches, and can make a real mode imaginary. At ζ = 0 the longitudinal modes have their shift for that direction.", "Wavevectors q are in the reciprocal axes of the conventional cell.", "The remaining notes are on the crystal's structure and ground state.", "In our tests on five chlorides and bromides, the gap in r²SCAN with a U was up to 1.5 eV too narrow. We have tested no fluoride, whose gap may be several eV too narrow.", "r²SCAN+U can choose the wrong magnetic order, or give one to a crystal that really has none."], "caution": "The crystal's structure or ground state is in some doubt; see the notes after the results.", "structure": {"cell": {"a": 5.223, "b": 7.996, "c": 8.448, "beta": 92.1}, "sites": [["K", "4e", 0.4249, 0.1864, 0.7094], ["Cr", "2a", 0, 0, 0], ["H", "4e", 0.1351, 0.6684, 0.0538], ["F", "4e", 0.0916, 0.2258, 0.9632], ["F", "4e", 0.1726, 0.005, 0.1888], ["F", "4e", 0.2973, 0.6087, 0.0623], ["F", "4e", 0.2848, 0.5675, 0.4059]], "relaxed_in": "r²SCAN+U (U = 1 eV on Cr)", "starting_structure": "a calculated one from the Materials Project"}, "values": {"has_imaginary_modes": false, "highest_frequency_cm-1": 3108, "optical_frequencies_at_gamma_cm-1": [62, 64, 69, 70, 70, 71, 79, 82, 87, 98, 100, 106, 107, 110, 110, 113, 117, 121, 124, 124, 125, 138, 140, 141, 144, 148, 155, 167, 169, 184, 193, 194, 196, 222, 224, 226, 227, 261, 261, 265, 272, 300, 301, 320, 322, 322, 324, 371, 373, 378, 380, 456, 468, 511, 513, 532, 543, 616, 616, 619, 619, 646, 655, 885, 894, 904, 923, 924, 927, 972, 987, 3038, 3039, 3057, 3072], "highest_longitudinal_frequency_at_gamma_cm-1": 3105, "frequencies_at_zone_boundary_cm-1": {"q = (0, 0, 1/2)": [38, 38, 43, 43, 54, 54, 73, 73, 80, 80, 83, 83, 100, 100, 103, 103, 112, 112, 115, 115, 124, 124, 124, 124, 136, 136, 148, 148, 161, 161, 174, 174, 189, 189, 195, 195, 223, 223, 227, 227, 261, 261, 269, 269, 302, 302, 321, 321, 323, 323, 372, 372, 379, 379, 461, 461, 512, 512, 539, 539, 616, 616, 621, 621, 677, 677, 894, 894, 924, 924, 926, 926, 980, 980, 3040, 3040, 3063, 3063], "q = (0, 1/2, 0)": [40, 40, 44, 44, 62, 62, 72, 72, 81, 81, 86, 86, 93, 93, 104, 104, 113, 113, 117, 117, 121, 121, 123, 123, 133, 133, 143, 143, 155, 155, 171, 171, 194, 194, 196, 196, 222, 222, 227, 227, 263, 263, 269, 269, 302, 302, 322, 322, 325, 325, 370, 370, 388, 388, 459, 459, 511, 511, 567, 567, 616, 616, 626, 626, 654, 654, 889, 889, 912, 912, 941, 941, 983, 983, 3049, 3049, 3083, 3083], "q = (0, 1/2, 1/2)": [43, 43, 51, 51, 58, 58, 78, 78, 83, 83, 85, 85, 88, 88, 104, 104, 115, 115, 117, 117, 123, 123, 124, 124, 131, 131, 145, 145, 148, 148, 178, 178, 189, 189, 195, 195, 223, 223, 226, 226, 263, 263, 272, 272, 300, 300, 323, 323, 324, 324, 370, 370, 386, 386, 459, 459, 512, 512, 547, 547, 616, 616, 620, 620, 674, 674, 897, 897, 904, 904, 945, 945, 979, 979, 3050, 3050, 3071, 3071], "q = (1/2, 0, 1/2)": [46, 46, 61, 61, 73, 73, 76, 76, 77, 77, 94, 94, 100, 100, 102, 102, 112, 112, 115, 115, 122, 122, 124, 124, 130, 130, 144, 144, 150, 150, 160, 160, 194, 194, 204, 204, 219, 219, 225, 225, 267, 267, 270, 270, 303, 303, 316, 316, 321, 321, 375, 375, 386, 386, 456, 456, 522, 522, 533, 533, 616, 616, 632, 632, 672, 672, 892, 892, 910, 910, 926, 926, 975, 975, 3059, 3059, 3084, 3084], "q = (1/2, 1/2, 1/2)": [51, 51, 60, 60, 65, 65, 77, 77, 81, 81, 88, 88, 91, 91, 104, 104, 108, 108, 124, 124, 124, 124, 128, 128, 136, 136, 139, 139, 147, 147, 161, 161, 192, 192, 203, 203, 221, 221, 226, 226, 267, 267, 268, 268, 302, 302, 316, 316, 322, 322, 378, 378, 387, 387, 454, 454, 523, 523, 537, 537, 616, 616, 632, 632, 672, 672, 894, 894, 904, 904, 929, 929, 976, 976, 3041, 3041, 3103, 3103], "q = (1/2, 0, 0)": [51, 54, 55, 57, 58, 66, 68, 79, 83, 84, 86, 94, 94, 100, 106, 109, 112, 112, 114, 114, 115, 120, 125, 127, 128, 141, 142, 146, 150, 160, 160, 164, 192, 194, 200, 206, 220, 220, 222, 226, 264, 268, 270, 272, 300, 304, 316, 319, 321, 321, 373, 379, 384, 387, 453, 460, 517, 526, 529, 535, 616, 617, 625, 627, 658, 691, 884, 895, 899, 919, 924, 929, 970, 979, 3059, 3062, 3066, 3103], "q = (1/2, 1/2, 0)": [51, 51, 62, 62, 68, 68, 74, 74, 81, 81, 84, 84, 93, 93, 100, 100, 106, 106, 119, 119, 125, 125, 132, 132, 139, 139, 144, 144, 147, 147, 160, 160, 192, 192, 202, 202, 221, 221, 226, 226, 266, 266, 268, 268, 302, 302, 316, 316, 323, 323, 378, 378, 389, 389, 455, 455, 520, 520, 541, 541, 615, 615, 626, 626, 674, 674, 888, 888, 911, 911, 927, 927, 976, 976, 3041, 3041, 3106, 3106]}, "dispersion_cm-1": {"(ζ, 0, 0)": {"ζ = 0": [0, 0, 0, 62, 64, 69, 70, 71, 72, 79, 82, 87, 97, 100, 106, 107, 110, 112, 113, 117, 121, 124, 125, 128, 138, 141, 144, 148, 155, 167, 169, 179, 184, 193, 194, 198, 222, 224, 226, 227, 261, 263, 265, 272, 300, 301, 320, 322, 322, 324, 371, 373, 378, 388, 456, 468, 511, 513, 532, 544, 616, 616, 619, 640, 655, 684, 885, 894, 904, 923, 924, 932, 972, 987, 3038, 3057, 3072, 3106], "ζ = 1/4*": [34, 37, 46, 54, 63, 71, 73, 76, 78, 81, 85, 88, 96, 98, 103, 103, 110, 114, 114, 116, 119, 121, 125, 131, 133, 141, 142, 147, 154, 158, 165, 172, 189, 194, 197, 201, 221, 223, 224, 228, 263, 266, 267, 272, 300, 302, 319, 319, 321, 323, 373, 375, 381, 388, 454, 463, 514, 518, 530, 540, 615, 616, 634, 636, 647, 687, 885, 894, 901, 921, 924, 930, 971, 983, 3048, 3059, 3070, 3105], "ζ = 1/2": [51, 54, 55, 57, 58, 66, 68, 79, 83, 84, 86, 94, 94, 100, 106, 109, 112, 112, 114, 114, 115, 120, 125, 127, 128, 141, 142, 146, 150, 160, 160, 164, 192, 194, 200, 206, 220, 220, 222, 226, 264, 268, 270, 272, 300, 304, 316, 319, 321, 321, 373, 379, 384, 387, 453, 460, 517, 526, 529, 535, 616, 617, 625, 627, 658, 691, 884, 895, 899, 919, 924, 929, 970, 979, 3059, 3062, 3066, 3103]}, "(0, ζ, 0)": {"ζ = 0": [0, 0, 0, 62, 64, 69, 70, 71, 71, 79, 82, 87, 98, 100, 106, 107, 110, 111, 113, 117, 121, 124, 124, 125, 138, 140, 142, 144, 155, 167, 169, 178, 184, 193, 195, 196, 222, 224, 226, 227, 261, 262, 265, 272, 300, 302, 322, 322, 324, 326, 371, 373, 380, 391, 456, 468, 511, 513, 543, 576, 616, 616, 619, 630, 646, 661, 885, 894, 904, 924, 927, 946, 972, 987, 3039, 3057, 3072, 3096], "ζ = 1/4*": [21, 26, 39, 55, 58, 60, 67, 75, 80, 81, 82, 86, 97, 100, 105, 107, 110, 112, 112, 117, 120, 120, 125, 128, 133, 139, 141, 144, 158, 159, 166, 178, 188, 194, 195, 196, 222, 223, 227, 227, 262, 262, 266, 271, 301, 302, 322, 322, 324, 326, 371, 371, 384, 390, 457, 464, 511, 512, 553, 574, 616, 616, 621, 629, 648, 659, 886, 892, 906, 920, 932, 945, 977, 987, 3043, 3054, 3075, 3093], "ζ = 1/2": [40, 40, 44, 44, 62, 62, 72, 72, 81, 81, 86, 86, 93, 93, 104, 104, 113, 113, 117, 117, 121, 121, 123, 123, 133, 133, 143, 143, 155, 155, 171, 171, 194, 194, 196, 196, 222, 222, 227, 227, 263, 263, 269, 269, 302, 302, 322, 322, 325, 325, 370, 370, 388, 388, 459, 459, 511, 511, 567, 567, 616, 616, 626, 626, 654, 654, 889, 889, 912, 912, 941, 941, 983, 983, 3049, 3049, 3083, 3083]}, "(0, 0, ζ)": {"ζ = 0": [0, 0, 0, 62, 64, 69, 70, 71, 71, 79, 82, 87, 97, 101, 106, 107, 110, 110, 113, 117, 121, 124, 125, 134, 138, 141, 143, 148, 155, 167, 169, 176, 184, 194, 194, 196, 222, 224, 226, 227, 261, 261, 265, 272, 301, 303, 320, 322, 323, 324, 371, 373, 378, 381, 456, 468, 511, 513, 532, 545, 616, 616, 619, 624, 655, 693, 885, 904, 920, 923, 924, 927, 972, 987, 3038, 3042, 3057, 3072], "ζ = 1/4*": [21, 21, 30, 56, 57, 67, 67, 70, 78, 82, 83, 85, 99, 99, 105, 107, 109, 110, 115, 116, 122, 123, 123, 133, 135, 140, 145, 150, 157, 165, 170, 176, 185, 192, 195, 196, 222, 224, 227, 227, 261, 261, 266, 271, 301, 303, 320, 322, 323, 324, 371, 373, 378, 380, 457, 465, 511, 513, 534, 543, 616, 616, 620, 623, 662, 689, 888, 901, 922, 924, 925, 927, 975, 985, 3038, 3041, 3059, 3069], "ζ = 1/2": [38, 38, 43, 43, 54, 54, 73, 73, 80, 80, 83, 83, 100, 100, 103, 103, 112, 112, 115, 115, 124, 124, 124, 124, 136, 136, 148, 148, 161, 161, 174, 174, 189, 189, 195, 195, 223, 223, 227, 227, 261, 261, 269, 269, 302, 302, 321, 321, 323, 323, 372, 372, 379, 379, 461, 461, 512, 512, 539, 539, 616, 616, 621, 621, 677, 677, 894, 894, 924, 924, 926, 926, 980, 980, 3040, 3040, 3063, 3063]}}, "density_of_states": {"bin_width_cm-1": 200, "percent_of_modes": [45, 24, 8, 8, 10, 0, 0, 0, 0, 0, 0, 0, 0, 0, 0, 5]}, "mean_frequency_cm-1": 462, "mean_frequency_by_element_cm-1": {"K": 122, "Cr": 376, "H": 1571, "F": 281}, "debye_temperature_of_the_mean_frequency_K": 887, "widest_gap_cm-1": 2048, "branch_groups": [{"branches": 36, "range_cm-1": [0, 206], "kinetic_energy_percent": {"F": 61, "K": 33}}, {"branches": 4, "range_cm-1": [219, 229], "kinetic_energy_percent": {"F": 95}}, {"branches": 4, "range_cm-1": [261, 272], "kinetic_energy_percent": {"F": 86, "Cr": 11}}, {"branches": 2, "range_cm-1": [299, 304], "kinetic_energy_percent": {"F": 76, "Cr": 23}}, {"branches": 4, "range_cm-1": [316, 326], "kinetic_energy_percent": {"F": 93}}, {"branches": 4, "range_cm-1": [370, 392], "kinetic_energy_percent": {"F": 96}}, {"branches": 2, "range_cm-1": [453, 468], "kinetic_energy_percent": {"F": 99}}, {"branches": 4, "range_cm-1": [511, 576], "kinetic_energy_percent": {"F": 73, "Cr": 27}}, {"branches": 6, "range_cm-1": [614, 695], "kinetic_energy_percent": {"F": 70, "Cr": 28}}, {"branches": 6, "range_cm-1": [884, 945], "kinetic_energy_percent": {"H": 96}}, {"branches": 2, "range_cm-1": [970, 987], "kinetic_energy_percent": {"H": 96}}, {"branches": 4, "range_cm-1": [3035, 3108], "kinetic_energy_percent": {"H": 94}}], "zero_point_energy_meV_per_atom": 86.0, "vibrational_free_energy_meV_per_atom": {"50 K": 85, "100 K": 82, "200 K": 69, "298 K": 47, "600 K": -56, "1000 K": -244}, "vibrational_entropy_J_per_K_mol_atoms": {"50 K": 3.0, "100 K": 8.6, "200 K": 17.9, "298 K": 24.9, "600 K": 39.2, "1000 K": 50.8}, "isochoric_heat_capacity_J_per_K_mol_atoms": {"50 K": 5.5, "100 K": 10.8, "200 K": 16.0, "298 K": 18.7, "600 K": 22.0, "1000 K": 23.3}, "isochoric_specific_heat_at_298_K_J_per_g_K": 0.857, "mean_on_site_force_constant_N_per_m": {"K": 39, "Cr": 615, "H": 209, "F": 166}, "rms_displacement_along_one_axis_at_298_K_Å": {"K": 0.148, "Cr": 0.119, "H": 0.192, "F": 0.166}, "rms_displacement_along_one_axis_at_0_K_Å": {"K": 0.064, "Cr": 0.046, "H": 0.135, "F": 0.075}, "rms_displacement_by_axis_at_298_K_Å": {"K": {"a": 0.15, "b": 0.137, "c": 0.156}, "Cr": {"a": 0.111, "b": 0.113, "c": 0.131}, "H": {"a": 0.186, "b": 0.183, "c": 0.206}, "F": {"a": 0.161, "b": 0.157, "c": 0.179}}}, "ground_state": {"method": "r²SCAN+U", "program": "dft", "energy_above_hull_meV_per_atom": 0, "magnetic_order": "ferromagnetic", "kind_of_order_is_decided_in_this_method": false}, "notes_on_the_results": {"notes": ["The zone's boundary is listed only where a wave doubles the cell. The softest mode there has 60% of its kinetic energy on F, 22% on K and 17% on Cr. F moves furthest.", "The forces are those of its calculated ferromagnetic order at 0 K.", "The remaining notes are on the crystal's structure and ground state.", "The magnetic order is undecided, since the lowest states are too close to rank with confidence."]}, "run_times": {"this_property": ["r²SCAN+U single point, 186 runs (spin-polarised): from 26 s (26 atoms, 64 k-points) to 2.2 min (52 atoms, 32 k-points) on 16 vCPUs, summing to 3.6 h.", "PBEsol+U single point, 2 runs (26 atoms, 24 k-points, spin-polarised): 19 to 23 s each on 4 vCPUs (AMD EPYC).", "PBEsol+U single point (26 atoms, 112 k-points, spin-polarised): 18 s on 16 vCPUs (AMD EPYC).", "PBEsol+U search for the lowest filling of the orbitals (26 atoms, 12 k-points, spin-polarised, light settings): 2.9 min on 4 vCPUs (AMD EPYC).", "PBEsol+U relaxation (26 atoms, 24 k-points, spin-polarised, 8 steps): 18 s on 16 vCPUs (AMD EPYC).", "PBEsol+U single point with band energies, 2 runs (26 atoms, 112 k-points, spin-polarised): 16 s (bands at 5 k-points) and 24 s (bands at 70 k-points) on 16 vCPUs (AMD EPYC).", "PBEsol+U DFPT permittivity and Born charges with their ground state (26 atoms, 60 k-points, further k-points of its own for the field's response, spin-polarised): 70 s on 16 vCPUs (AMD EPYC).", "phonopy, phonon spectrum and thermal properties from given force constants (26 atoms): 6 s on 4 vCPUs (AMD EPYC).", "phonopy, phonon density of states from given force constants (26 atoms): 4 s on 4 vCPUs (AMD EPYC).", "phonopy, phonon dispersion from given force constants (26 atoms): 2 s on 4 vCPUs (AMD EPYC).", "Together these used 58 vCPU-hours."]}}